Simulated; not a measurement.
{"material": "amorphous Ge₂₈Sb₇Si₆Te₅₉", "family": "selector and phase-change alloys", "design": {"base": "Te", "second": "Ge", "second_percent": 28, "third": "Sb", "third_percent": 7, "fourth": "Si", "fourth_percent": 6}, "nominal_atomic_percent": {"Ge": 28.0, "Sb": 7.0, "Si": 6.0, "Te": 59.0}, "method": "One cell of this glass, which learned potentials quenched from the melt and DFT then relaxed. One cell's values scatter about the glass's. The melts were cooled under a load, which was chosen to bring six trial glasses near their measured densities. So fast a quench leaves more disorder than a real glass has, and the composition may really crystallise or unmix. VASP then calculated the cells in r²SCAN+rVV10 at one k-point, without spin. A cell counts as relaxed if no force is over 0.15 eV/Å. A learned potential proposes how the ions follow a strain or a field, and directions in which it slides are pinned. That can leave one cell's modulus a fifth too high. The moduli are Voigt's averages, an upper bound. Neighbours are counted within 0.4 Å of the sum of their covalent radii but not across four-membered rings, and their means are over the atoms. The mean bond length averages each kind of bond's median. The formation energy is from the elements' crystals and molecules, whose runs had their own cutoff and k-meshes, with no correction. The electrons' responses are plain r²SCAN's. The spectrum is of independent electrons on a finer mesh, with the empty bands raised by HSE06's shift. Tauc's line is fitted where α is 100,000 to 400,000 per cm. The index is at 1550 nm, from that spectrum alone. The index leaves out the defects' absorption, below the Tauc gap or under 0.25 eV in r²SCAN. A nearly gapless cell's index can be a fifth from the others'.", "check_against_measurements": {"summary": "Against measurements on chalcogenide films and glasses, this method's mean error, and its root-mean-square error in a change, were: density 3% low and 4% (32 cases, and 1 with no value); Young's modulus 14% low and 20% (32 cases); index 7% high and 11% (18 cases); dielectric constant κ 4% high and 24% (8 cases, and 2 with no value); Tauc gap 22% low and 29% (27 cases). Over amorphous materials of all sorts, they were 1% high and 2% for 50 bond lengths, and 1% high and 13% for 53 coordination numbers. Between like materials the Tauc gap did no better than predicting no change. There were too few cases to judge dielectric constant κ. No formation energy or thermal conductivity was compared.", "properties": {"density": {"bar": "met", "least_change_taken_as_resolved": "10%"}, "Young's modulus": {"bar": "missed, with an error in a change of 20%, against a bar of 13% and 44% for predicting no change", "least_change_taken_as_resolved": "22%"}, "refractive index": {"bar": "missed, with an error in a change of 11%, against a bar of 3.5% and 22% for predicting no change", "least_change_taken_as_resolved": "13%"}, "mean bond length": {"bar": "missed, with an error in a change of 2.7% among films, against a bar of 2% and 22% for predicting no change", "least_change_taken_as_resolved": "4%"}, "mean coordination number": {"bar": "missed, with an error in a change of 13% (15% among films), against a bar of 10% and 69% for predicting no change", "least_change_taken_as_resolved": "17%"}}, "failed": {"Tauc gap, between like materials": "an error in a change of 29%, against a bar of 9% and 24% for predicting no change"}}, "atoms_in_the_cell": {"Ge": 28, "Sb": 6, "Si": 6, "Te": 58}, "density_g_per_cm3": 5.264, "youngs_modulus_gpa": 22.778, "mean_coordination": 2.816, "mean_bond_length_angstrom": 2.695, "formation_energy_ev_per_atom": 0.032, "bulk_modulus_gpa": 18.308, "shear_modulus_gpa": 8.811, "failures": [], "structure_from_the_learned_potential": {"cubic_cell_side_angstrom": 14.839, "positions_angstrom": {"Ge": [[11.732, 13.666, 14.127], [7.489, 1.12, 11.803], [8.83, 4.083, 4.966], [10.523, 8.007, 8.622], [3.108, 10.665, 8.929], [10.908, 10.468, 11.607], [3.342, 13.9, 6.235], [4.355, 9.68, 12.643], [3.996, 1.35, 2.776], [11.919, 3.326, 6.401], [13.54, 10.613, 1.499], [1.225, 13.776, 2.242], [7.649, 0.659, 5.729], [7.68, 8.055, 11.678], [4.034, 2.125, 12.307], [5.733, 2.1, 8.823], [0.172, 0.975, 7.613], [3.263, 4.889, 3.261], [11.697, 4.165, 0.581], [14.568, 10.684, 14.079], [9.699, 1.803, 12.657], [0.818, 2.598, 1.54], [2.622, 9.463, 1.55], [11.12, 7.957, 0.31], [8.081, 5.098, 14.456], [2.833, 6.834, 7.504], [14.666, 12.138, 6.972], [6.329, 8.783, 8.166]], "Sb": [[12.924, 3.562, 11.311], [12.31, 14.139, 4.996], [13.872, 14.62, 12.756], [3.738, 8.454, 4.213], [14.703, 6.564, 1.641], [5.274, 13.341, 10.532]], "Si": [[1.71, 4.347, 9.988], [8.067, 12.141, 4.043], [13.58, 5.854, 8.001], [6.24, 2.448, 2.634], [7.978, 1.074, 3.391], [6.071, 9.93, 1.86]], "Te": [[11.505, 1.084, 10.929], [6.331, 4.446, 4.134], [7.672, 14.838, 9.462], [0.125, 13.486, 9.109], [8.374, 10.284, 0.878], [12.284, 0.802, 7.457], [3.829, 13.628, 3.431], [10.25, 7.961, 12.224], [8.029, 13.756, 2.101], [11.499, 4.606, 8.829], [6.542, 2.964, 0.146], [4.916, 12.061, 7.569], [2.925, 1.071, 0.415], [0.843, 11.078, 2.92], [2.768, 11.667, 11.369], [10.255, 10.672, 9.135], [2.22, 2.58, 4.251], [0.21, 6.393, 9.993], [10.089, 2.446, 3.322], [0.326, 14.026, 5.124], [1.358, 8.68, 14.132], [9.797, 12.476, 12.846], [10.256, 0.833, 0.129], [12.924, 7.992, 6.905], [13.058, 6.209, 14.112], [9.594, 6.025, 1.543], [13.245, 4.421, 2.838], [12.033, 12.718, 1.733], [6.853, 10.535, 11.795], [6.348, 6.894, 13.602], [13.526, 10.576, 11.679], [1.596, 6.606, 4.518], [7.576, 6.746, 9.452], [2.828, 4.646, 12.148], [8.759, 13.171, 6.244], [5.437, 7.496, 2.132], [8.701, 2.584, 7.152], [9.115, 8.237, 6.299], [12.295, 11.535, 6.039], [0.308, 2.202, 10.181], [13.949, 2.313, 14.03], [12.598, 8.531, 2.751], [14.54, 4.153, 6.456], [1.06, 12.974, 14.275], [5.135, 1.079, 6.182], [9.54, 10.17, 3.443], [5.875, 10.89, 4.234], [2.153, 4.841, 0.771], [3.558, 0.727, 9.842], [4.412, 11.185, 0.37], [10.58, 6.095, 5.279], [9.771, 4.42, 12.492], [4.075, 8.337, 9.7], [5.271, 7.064, 6.292], [1.091, 9.898, 7.426], [6.282, 3.387, 11.445], [3.281, 4.196, 8.046], [6.061, 14.318, 13.2]]}}, "structure_relaxed_by_dft": {"cubic_cell_side_angstrom": 14.827, "positions_angstrom": {"Ge": [[11.737, 13.717, 14.134], [7.508, 1.178, 11.828], [8.643, 4.081, 5.05], [10.398, 8.045, 8.545], [3.22, 10.526, 8.951], [10.84, 10.51, 11.621], [3.479, 13.404, 6.051], [4.435, 9.585, 12.647], [3.921, 1.278, 2.662], [11.961, 3.41, 6.389], [13.503, 10.643, 1.481], [1.191, 13.757, 2.04], [7.465, 0.583, 5.719], [7.734, 8.048, 11.627], [4.232, 2.289, 12.405], [5.752, 2.045, 8.856], [0.335, 0.985, 7.61], [3.152, 4.761, 3.322], [11.638, 4.231, 0.698], [14.486, 10.666, 14.013], [9.721, 1.833, 12.705], [0.636, 2.479, 1.639], [2.591, 9.362, 1.458], [11.134, 8.004, 0.393], [8.078, 5.213, 14.524], [2.902, 6.829, 7.554], [14.762, 12.114, 7.034], [6.457, 8.744, 8.095]], "Sb": [[12.96, 3.675, 11.334], [12.517, 14.233, 4.968], [13.825, 14.683, 12.661], [3.691, 8.368, 4.119], [14.737, 6.58, 1.703], [5.255, 13.383, 10.691]], "Si": [[1.741, 4.361, 9.971], [8.033, 12.107, 3.903], [13.587, 5.94, 7.993], [6.113, 2.47, 2.614], [7.83, 1.076, 3.372], [6.069, 9.758, 1.773]], "Te": [[11.506, 1.196, 10.915], [6.078, 4.365, 4.26], [7.625, 14.751, 9.526], [0.367, 13.501, 9.142], [8.311, 10.271, 0.72], [12.411, 0.885, 7.441], [3.876, 13.532, 3.201], [10.289, 7.978, 12.24], [7.919, 13.786, 2.026], [11.507, 4.664, 8.831], [6.38, 3.166, 0.18], [5.134, 11.921, 7.775], [2.76, 1.061, 0.345], [0.881, 11.019, 2.831], [2.788, 11.492, 11.376], [10.048, 10.686, 9.184], [2.115, 2.416, 4.21], [0.229, 6.414, 10.02], [9.92, 2.507, 3.328], [0.543, 13.908, 5.145], [1.299, 8.635, 14.057], [9.758, 12.508, 12.922], [10.313, 0.901, 0.205], [12.942, 8.01, 6.798], [13.044, 6.24, 14.174], [9.555, 6.113, 1.677], [13.212, 4.486, 2.927], [12.317, 12.954, 1.765], [6.845, 10.513, 11.628], [6.315, 6.907, 13.512], [13.446, 10.682, 11.587], [1.56, 6.532, 4.614], [7.723, 6.705, 9.397], [2.767, 4.637, 12.186], [8.648, 13.083, 6.137], [5.398, 7.328, 2.088], [8.633, 2.462, 7.171], [8.988, 8.432, 6.232], [12.32, 11.686, 6.118], [0.314, 2.234, 10.131], [13.904, 2.344, 13.964], [12.591, 8.577, 2.802], [14.608, 4.188, 6.516], [1.069, 12.933, 14.16], [4.921, 0.845, 6.299], [9.645, 10.306, 3.165], [5.918, 10.709, 4.144], [2.028, 4.692, 0.837], [3.532, 0.809, 10.076], [4.413, 11.075, 0.294], [10.368, 6.13, 5.365], [9.802, 4.45, 12.606], [4.177, 8.202, 9.701], [5.275, 7.066, 6.242], [1.194, 9.843, 7.384], [6.42, 3.488, 11.259], [3.359, 4.202, 8.06], [6.045, 14.457, 13.312]]}}, "run_times": ["melt and quench on a learned NEP in LAMMPS, and an anneal on PET-MAD-S 1.6, 6 runs (96 to 102 atoms): 1,219 to 1,561 s each on 4 vCPUs (AMD EPYC).", "r²SCAN+rVV10 relaxation in VASP, 6 runs (96 to 102 atoms): 454 to 2,130 s each on 16 vCPUs (AMD EPYC).", "r²SCAN response to a field in VASP, 2 runs (96 to 102 atoms): 1,771 to 4,365 s each on 16 vCPUs (AMD EPYC).", "r²SCAN+rVV10 force constants in VASP, 2 runs (96 to 102 atoms): 554 to 628 s each on 16 vCPUs (AMD EPYC, Intel Xeon).", "r²SCAN+rVV10 elastic constants in VASP, 6 runs (96 to 102 atoms): 783 to 1,331 s each on 16 vCPUs (AMD EPYC, Intel Xeon).", "HSE06 levels in VASP, 4 runs (96 to 102 atoms): 154 to 208 s each on 16 vCPUs (AMD EPYC, Intel Xeon).", "r²SCAN optical spectrum in VASP, 4 runs (96 to 102 atoms): 586 to 1,001 s each on 16 vCPUs (AMD EPYC).", "r²SCAN response to a field in VASP, with no result, 2 runs: 108 to 111 s each on 16 vCPUs (AMD EPYC)."]}